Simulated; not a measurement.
{"formula": "CaP3", "space_group": "C2/m", "property": "refractive index and optical absorption", "method": {"name": "r²SCAN by independent particles, moved to HSE06's gap, without excitons, local fields, phonons or spin–orbit coupling", "program": "dft", "known_error": "In our tests on 54 crystals with direct gaps over 1.2 eV, it missed the refractive index measured below the gap by 3% on average, while Abbe numbers were about a quarter too high, and absorption near the edge was often only half the measured."}, "notes": ["Coordinates of k are in the reciprocal axes of the conventional cell."], "caution": "The crystal's structure or ground state is in some doubt; see the notes after the results.", "structure": {"cell": {"a": 11.104, "b": 7.363, "c": 4.342, "beta": 112.33}, "sites": [["Ca", "4i", 0.1823, 0, 0.0491], ["P", "4i", 0.3994, 0, 0.8042], ["P", "8j", 0.0934, 0.2541, 0.4671]], "relaxed_in": "r²SCAN", "starting_structure": "a calculated one from the Alexandria database"}, "values": {"refractive_index_at_long_wavelengths": 3.2, "electronic_permittivity": 10.3, "refractive_index_at_589_nm": 3.87, "refractive_index_at_589_nm_by_polarisation": {"at 50° from a": 3.58, "along b": 3.81, "at 28° from c": 4.21}, "birefringence_at_long_wavelengths": 0.209, "birefringence_at_589_nm": 0.637, "abbe_number": null, "onset_of_direct_absorption_at_1_per_μm_eV": 1.33, "onset_above_band_gap_eV": 0.39, "onset_of_direct_absorption_at_10_per_μm_eV": 2.16, "direct_absorption_at_589_nm_per_μm": 7.9, "efficiency_of_an_ideal_solar_cell_0.5_μm_thick_by_direct_absorption_percent": 19.3}, "ground_state": {"method": "r²SCAN", "program": "dft", "energy_above_hull_meV_per_atom": 34, "magnetic_order": "none"}, "notes_on_the_results": {"notes": ["Every transition is moved up by 0.39 eV, which makes the least direct gap 1.27 eV, as in HSE06. The band gap in HSE06 is 0.95 eV, and without phonons nothing is absorbed between the two.", "The transition across r²SCAN's least direct gap, at a point near k = (0.42, 0, −0.22), is weak: its Kane energy 2|p|²/m is 0.34 eV, as a mean over polarisations. The first transition at that point whose mean Kane energy is 1 eV or more lies 1.12 eV higher.", "Some polarisation reaches 1 per μm at 1.27 eV, and at 1.81 eV all of them do, a spread of 0.54 eV. The first polarisation lies along b and the last at 10° from a, 90° apart.", "Up to 8 eV, the mean ε₂, smoothed by 0.1 eV, has a peak of 15 at 4.6 eV.", "Light of 589 nm lies above the direct gap, so the index there is the real part of a complex one, which we haven't tested and which can change fast with the wavelength. The mean index doesn't rise from 656 nm to 486, where it is 3.71 and 3.62, so it has no Abbe number.", "Sunlight (AM1.5G) offers 51.0 mA/cm² above the band gap of 0.95 eV, of which a film 500 nm thick on a mirror, with no reflection at its front, absorbs 32.3 by direct transitions. With only the radiative loss of a perfect absorber with that gap, a film's efficiency would be 19.3%. With so indirect a gap a real film also absorbs with a phonon's help, as silicon does, and could be far more efficient.", "The onsets share the error of HSE06's gap. In our tests on 27 semiconductors to which it gave under 1 eV, HSE06 missed the measured gap by 0.2 eV on average.", "The remaining notes are on the crystal's structure and ground state.", "The crystal lies 34 meV per atom above another structure of this formula, one from the Materials Project in space group P-1.", "At its size, the gap in r²SCAN is typically 20 to 40% too narrow, by our tests, and can be under half the real one."]}, "run_times": {"this_property": ["HSE06 single point with band energies (8 atoms, 96 k-points, bands at 6 k-points): 15 s on 16 vCPUs (AMD EPYC).", "r²SCAN single point with independent-particle optics (8 atoms, 192 k-points, 67 bands, k·p interpolation between the k-points): 22 s on 4 vCPUs (AMD EPYC).", "r²SCAN single point with independent-particle optics (8 atoms, 192 k-points, 1 k-point for the optics, 22 empty bands): 8 s on 4 vCPUs (AMD EPYC).", "Together these used 6.0 vCPU-minutes."]}}